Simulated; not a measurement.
{"formula": "Rh3As2", "space_group": "P2_1/m", "property": "Bader charges", "method": {"name": "r²SCAN, with Bader's analysis of the density", "program": "our DFT code", "known_error": "In our tests on over 100 crystals, our DFT code's and VASP's mean charges of an element differed by 0.01 e in the median, and by about 0.3 e at most, in perchlorates, where our DFT code's match a calculation with all the electrons."}, "notes": ["Sites are numbered by element in the order of the structure's list, and are given only where an element's atoms differ by 0.05 e or more.", "A Bader charge is not an oxidation state: in a salt it's usually smaller, and in an alloy it also counts how the atoms share the space.", "Our own script averages the atoms' charges, and gives any maximum of the density on a bond between two like atoms of a non-metal or metalloid to those atoms.", "Electrons between the atoms, as in an electride, count as an atom's unless the density has a maximum there."], "caution": "The crystal's structure or ground state is in some doubt; see the notes after the results.", "structure": {"cell": {"a": 6.034, "b": 3.794, "c": 7.874, "beta": 102.49}, "sites": [["Rh", "2e", 0.0235, 0.25, 0.124], ["Rh", "2e", 0.3564, 0.25, 0.885], ["Rh", "2e", 0.9543, 0.25, 0.6164], ["As", "2e", 0.7298, 0.25, 0.842], ["As", "2e", 0.7674, 0.25, 0.3187]], "relaxed_in": "r²SCAN", "starting_structure": "a calculated one from the Alexandria database"}, "values": {"mean_charges_e": {"Rh": -0.12, "As": 0.19}, "charges_of_unlike_sites_e": {"Rh1": -0.2, "Rh2": -0.09, "Rh3": -0.09}, "mean_basin_volumes_Å3": {"Rh": 16.9, "As": 18.7}}, "ground_state": {"method": "r²SCAN", "program": "our DFT code", "energy_above_hull_meV_per_atom": 91, "magnetic_order": "none"}, "notes_on_the_results": {"notes": ["The remaining notes are on the crystal's structure and ground state.", "Another structure of this formula, one from Alexandria in space group P-4m2, lies 38 meV per atom below the crystal."]}, "run_times": {"this_property": ["Our DFT code, r²SCAN single point with Bader charges (10 atoms, 528 k-points): 27 s on 16 vCPUs (Intel Xeon)."]}}